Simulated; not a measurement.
{"formula": "RbZnSbBr6", "space_group": "P312", "property": "refractive index and optical absorption", "method": {"name": "r²SCAN with spin–orbit coupling, by independent particles, with the shift that would give HSE06's gap without the coupling, and without excitons, local fields or phonons", "program": "dft", "known_error": "In our tests it missed 15 measured gaps of compounds of Tl, Pb or Bi by 0.4 eV on average, mostly too low, and eight refractive indices were 4% too high."}, "notes": ["Each transition is smeared by 0.1 eV, which limits how well an onset is placed.", "The onsets share the error of HSE06's gap. In our tests on 31 oxides and halides of Zn, Cd, Ga, In, Ge, Sn or Sb, HSE06's gap was nearly always narrower than the measured one, by 0.55 eV on average.", "The remaining notes are on the crystal's structure and ground state.", "The gap of a halide in r²SCAN+rVV10 is typically 25 to 35% too narrow, by our tests.", "With spin–orbit coupling a gap in r²SCAN+rVV10 is usually too narrow, so it needn't be nearer the real one than the gap without."], "values": {"refractive_index_at_long_wavelengths": 2.03, "electronic_permittivity": 4.11, "refractive_index_at_589_nm": 2.14, "refractive_index_at_589_nm_by_polarisation": {"across c": 2.17, "along c": 2.08}, "birefringence_at_long_wavelengths": 0.068, "birefringence_at_589_nm": 0.085, "abbe_number": 11, "onset_of_direct_absorption_at_1_per_μm_eV": 3.41, "onset_above_band_gap_eV": 0.0, "onset_of_direct_absorption_at_10_per_μm_eV": 3.57, "direct_absorption_at_589_nm_per_μm": 0, "efficiency_of_an_ideal_solar_cell_0.5_μm_thick_by_direct_absorption_percent": 1.6}, "structure": {"cell": {"a": 7.013, "c": 7.409}, "sites": [["Rb", "1a", 0, 0, 0], ["Zn", "1d", "1/3", "2/3", 0.5], ["Sb", "1f", "2/3", "1/3", 0.5], ["Br", "6l", 0.0209, 0.3794, 0.2898]], "relaxed_in": "r²SCAN+rVV10", "starting_structure": "a calculated one from the Alexandria database"}, "ground_state": {"method": "r²SCAN+rVV10", "program": "dft", "energy_above_hull_meV_per_atom": 65, "magnetic_order": "none"}, "notes_on_the_results": {"notes": ["Every transition is moved up by 0.48 eV, which without the coupling would make the least direct gap 3.72 eV, as in HSE06. The coupling narrows r²SCAN's least direct gap by 0.31 eV, to 2.93 eV, which the shift makes 3.41 eV. It narrows r²SCAN's band gap by 0.31 eV, and the same change turns the 3.72 eV in HSE06 into 3.41 eV.", "The polarisations' onsets lie close together: their spread, from where one reaches 1 per μm to where all do, is 0.05 eV.", "Up to 10 eV, the mean ε₂, smoothed by 0.1 eV, has peaks of 3.5 at 3.8 eV, 5.0 at 4.3 eV, 5.3 at 5.5 eV and 2.0 at 6.9 eV.", "Without the coupling, by the same functional and shift, absorption would reach 1 per μm at 3.72 eV, which is at its band gap of 3.72 eV; the index at 589 nm would be 2.13; the Abbe number would be 12.4; a film's efficiency would be 0.5%."]}, "run_times": {"this_property": ["r²SCAN single point, 2 runs (9 atoms): 10 s (48 k-points) and 21 s (150 k-points) on 4 vCPUs (Intel Xeon).", "r²SCAN single point with band energies, 2 runs (9 atoms, 48 k-points): 22 s (bands at 27 k-points) and 24 s (bands at 35 k-points) on 4 vCPUs (Intel Xeon).", "HSE06 single point with band energies (9 atoms, 3×3×3 k-mesh, bands at 6 k-points): 13 s on 16 vCPUs (AMD EPYC).", "r²SCAN+SOC single point with band energies (9 atoms, 48 k-points, with a search for the band edges over many further k-points): 18 s on 16 vCPUs (Intel Xeon).", "r²SCAN+SOC single point with independent-particle optics (9 atoms, 4×4×4 k-mesh, 16×16×16 k-mesh for the optics, 188 bands): 11 min on 16 vCPUs (Intel Xeon).", "r²SCAN single point with independent-particle optics (9 atoms, 4×4×4 k-mesh, 16×16×16 k-mesh for the optics, 94 bands): 83 s on 16 vCPUs (Intel Xeon).", "r²SCAN single point with independent-particle optics (9 atoms, 4×4×4 k-mesh, 94 bands, k·p interpolation between the k-points): 62 s on 4 vCPUs (Intel Xeon).", "Together these used 3.5 vCPU-hours."]}}